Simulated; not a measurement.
{"formula": "ErPO4", "space_group": "I4_1/amd", "property": "the optical frequencies, with the atoms that move in each", "method": {"name": "lattice dynamics at Γ, starting from the crystal as relaxed in r²SCANh", "program": "our DFT code", "run_in": "r²SCANh", "as_run": ["Our DFT code calculated the vibrations at Γ by perturbation theory in r²SCANh, for the relaxed crystal."], "in_general": "The harmonic frequencies at the zone centre of the primitive cell are calculated in the ground state's own method and magnetic order, for a metal or an insulator. They leave out the longitudinal shift, anharmonicity and the rest of the zone, so they can't show that a crystal is stable. Against 15 or more crystals' measurements, r²SCAN's and HSE06's highest frequency was typically 2 or 3% off, more if soft. Our DFT code gives the force constants, or VASP the forces on displaced atoms, from which our own scripts take them. The scripts impose the crystal's symmetry and the acoustic sum rule, and find the modes.", "caveats": ["Our PAW files hold the 4f electrons of Er in the core, as those of a trivalent ion, so its 4f moments and levels are left out unless a method treats that shell by name."]}, "notes": ["Our DFT code calculated the vibrations at Γ by perturbation theory in r²SCANh, for the relaxed crystal."], "structure": {"origin_choice": 2, "cell": {"a": 6.82, "c": 5.961}, "sites": [["Er", "4a", 0, 0.75, 0.125], ["P", "4b", 0, 0.25, 0.375], ["O", "16h", 0, 0.0743, 0.214]], "relaxed_in": "r²SCANh", "starting_structure": "a measured one from the Crystallography Open Database"}, "values": {"lowest_optical_vibration_at_Γ_in_cm⁻¹": 121, "highest_vibration_at_Γ_without_the_longitudinal_shift_in_cm⁻¹": 1083}, "notes_on_the_results": {"notes": ["Optical vibrations at Γ in cm⁻¹, each with the element that has the largest share of its kinetic energy: 121 (100% O), 136 (×2, 78% Er), 144 (95% Er), 189 (×2, 76% O), 205 (×2, 48% O), 241 (100% O), 270 (54% O), 304 (×2, 73% O), 314 (66% O), 332 (100% O), 345 (×2, 97% O), 425 (100% O), 492 (100% O), 522 (×2, 71% O), 567 (100% O), 584 (×2, 78% O), 640 (66% O), 666 (71% O), 1004 (100% O), 1009 (×2, 59% O), 1020 (100% O), 1041 (×2, 59% O), 1082 (55% O), 1083 (61% O). In a polar crystal these are the transverse frequencies.", "Each element's frequency in cm⁻¹, if one of its atoms moved in every primitive cell, all in step, with the other atoms held, as a root mean square over sites and directions: Er 156, P 749 and O 609. The root mean square of all the frequencies at Γ, with the three acoustic ones as zero, is 587 cm⁻¹."]}, "run_times": {"this_calculation": ["Our DFT code, r²SCANh DFPT Γ-point phonons with their ground state (12 atoms, 4×4×4 k-mesh): 4.2 min on 16 vCPUs (AMD EPYC)."]}}